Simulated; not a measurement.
{"material": "amorphous Al₀.₈La₀.₂O₀.₉₁N₀.₃₉ on InP", "family": "amorphous insulators on silicon, germanium and other cubic channels", "design": {"channel": "InP", "host": "Al", "guest": "La", "share": 0.2, "nitrogen": 0.3}, "what": "band alignment of amorphous Al₀.₈La₀.₂O₀.₉₁N₀.₃₉ and InP(001), as the mean of 10 stacks", "method": "A stack is periodic, with two abrupt interfaces on InP(001), and has no native oxide, interlayer or hydrogen. No fixed charge is added. Both of the channel's faces end in In. The insulator has just enough extra anions to take the electrons of the faces' cut bonds. The insulator was melted and quenched between the faces by the learned potential PET-MAD, with every mass set to 25 u, under restraints that keep the channel whole, its back bonds free of anions, the anions apart and the film unpolarised. Then r²SCAN relaxed it for up to about eight steps at one k-point, with the channel's inner planes held, and lined up the two sides by the potentials at their atoms. The insulator's edges are medians over 6 cells of the glass alone, which PET-MAD quenched and r²SCAN relaxed. They are from PBE0 with 1/ε∞ of exact exchange, in one snapshot of PET-MAD's zero-point and 300 K vibrations. The channel's edges are HSE06's at r²SCAN's lattice, with the valence edge raised as spin–orbit coupling raises r²SCAN's. The code is our DFT code, but for the channel's lattice and spin–orbit shift and the glass's ε∞, which are VASP's. VASP is version 6.6.1, in our patched build r9 for the channel, and our patched build r10 for the permittivity. Stacks and cells of the glass are tested by their structures, with limits of our own, and those that fail are left out of the means. A stack fails if no chain of bonds leads through its insulator, if it holds a molecule of N₂, or if it partly crystallised. A cell of the glass fails for either of the last two reasons, and also counts as partly crystallised if neighbouring cations' bond-order vectors q₆ overlap by over 0.5 on average. One with a bond between two anions is also run in r²SCAN on 2×2×2 k-points, and fails unless it has a gap of at least 0.5 eV there. Any that fail several tests are counted under only one. The method's own check against measurements was made without these tests. PET-MAD gives forces in two ways, as the gradient of its energy and by a quicker direct prediction, which needn't agree with it. The glass alone was quenched with the gradient. The stacks, and the glasses in the method's own check against measurements, were quenched with the direct forces. On average, the middles of the stacks' films are 96% as dense as the glass. In 1 of the 10 stacks that count, the film has a bond between two anions. The optical permittivity is from r²SCAN in VASP.", "check_against_measurements": {"summary": "This method failed its check, against internal photoemission from one group on 12 channels and photoemission from seven groups on silicon. Between channels, a change in the insulator's conduction edge over the channel's valence edge was 0.68 eV off (root mean square), where 0.5 was allowed and predicting no change gives 0.70. A change of insulator was 0.69 eV off for electrons, against 0.64, and 0.87 for holes, against 0.92. Without silica, both were about twice as far off as predicting no change. Against internal photoemission, the conduction edges of insulators other than silica lay 0.5 eV too low on silicon, on average, and 0.5 eV too high on germanium. Barriers for holes were 0.7 eV too high on average, and Al₂O₃'s and HfO₂'s on silicon 0.9 to 2.3 eV too high. Nine of the alloy channels weren't compared, SiGe among them. The channel's gap, which the barrier for electrons subtracts, is unchecked, as are the density, the permittivity and the bonds.", "properties": {}}, "caveats": ["The potential feels no long-range field, and it sets where the ions near the interface end up, and so the interface's dipole. Melting eight pairs again in r²SCAN moved their mean barriers by up to 0.7 eV, and the standard errors leave that out.", "A stack has a gap if r²SCAN gives it over 0.3 eV at its one k-point. The others are averaged in, and the mean is unsound if they are the majority.", "By our own rule, a cell is partly crystallised if its cations' strongest Bragg peak is over half a perfect crystal's. Glassy ones have 0.15 to 0.4 of it, and some lie between.", "The hybrid's gaps of these glasses can miss those of real films by about 2 eV either way. Silica's is 9.9 eV against a measured 8.9 (Afanas'ev and Stesmans, 2000)."], "against_photoemission": "This very pair wasn't compared. In the check's Al₂O₃ on InP, the insulator's conduction edge over the channel's valence edge is within 0.1 eV of one group's measured value, and the barrier for holes is 1.08 eV above what follows from that group's gap of the insulator. Nitrogen moves the valence edge, and this design may miss by another amount.", "percent_of_stacks_with_a_gap": 90.0, "channel_gap_ev": 1.329, "values": {"electron_barrier_ev": 2.475, "hole_barrier_ev": 1.171, "insulator_gap_ev": 4.976, "density_g_cm3": 3.829, "optical_permittivity": 3.53}, "standard_errors_of_sampling": {"electron_barrier_ev": 0.124, "hole_barrier_ev": 0.13, "insulator_gap_ev": 0.083, "density_g_cm3": 0.015, "optical_permittivity": 0.008}, "standard_deviation_between_stacks_ev": 0.376, "with_the_glass_edges_from": {"r2scan": {"electron_barrier_ev": 1.898, "hole_barrier_ev": 0.066}, "hse06": {"electron_barrier_ev": 2.117, "hole_barrier_ev": 0.687}, "dielectric_dependent_pbe0_at_rest": {"electron_barrier_ev": 2.561, "hole_barrier_ev": 1.245}}, "tests_of_the_structures": {"stacks": {"calculated": 10, "passed": 10}, "cells_of_the_glass": {"calculated": 6, "passed": 6}}, "definitions": "The barrier for holes is the channel's valence edge less the insulator's, and that for electrons is the insulator's conduction edge less the channel's. By our own rule, the glass's valence edge passes over one filled level for every 20 anions, which in oxides usually puts it 0.2 to 0.7 eV under the highest, and with nitrogen can put it further. Its conduction edge passes over up to as many empty levels that are spread over fewer than ten atoms.", "run_times": ["r²SCAN and HSE06 on the channel's crystal in our DFT code (8 atoms): 28 s on 16 vCPUs (AMD EPYC).", "melt and quench of the insulator on the channel with PET-MAD, 10 runs (269 atoms): 971 to 1,706 s each on 16 vCPUs (AMD EPYC).", "r²SCAN relaxation of the stack in our DFT code, 10 runs (269 atoms): 377 to 1,032 s each on 16 vCPUs (AMD EPYC, Intel Xeon).", "melt, quench and vibrations of the glass with PET-MAD, on its energy's gradient, 6 runs (115 atoms): 3,341 to 3,827 s each on 4 vCPUs (AMD EPYC).", "r²SCAN relaxation of the glass in our DFT code, 6 runs (115 atoms): 119 to 414 s each on 16 vCPUs (Intel Xeon).", "levels of the glass in our DFT code, once with HSE06 and twice with dielectric-dependent PBE0, 6 runs (115 atoms): 262 to 504 s each on 16 vCPUs (AMD EPYC, Intel Xeon)."]}